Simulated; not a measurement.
{"formula": "BaNiGa3", "space_group": "Cmcm", "property": "relaxed structure and formation energy", "method": {"name": "r²SCAN", "program": "dft", "known_error": "On alloys and other crystals with few anions or none in our tests, it missed measured formation enthalpies by 0.05 eV per atom and volumes by 1.5% on average. Its competing phases and elements may have used any of our builds. Put on one zero, their energies agreed within 0.13 meV per atom in nine of ten, but about one magnetic run in fifty ended in another state."}, "notes": ["A learned potential took the relaxation's first steps, and DFT finished it. No distortion of lower symmetry was looked for, except any that an order of spins or orbitals brings, so the crystal may be unstable against one.", "The hull is built from a list of measured and predicted phases of these elements, in the same method. Most of those were relaxed by a learned potential and then loosely by DFT, which in a few left the potential's cell as it was.", "In our tests the cohesive energies of 22 transition metals missed by 0.4 eV per atom on average, and a compound carries its elements' errors in proportion.", "The states at the Fermi level are averaged over about 0.1 eV.", "A label such as Ga1 counts that element's sites, in the structure's order.", "The formation energy is relative to bcc Ba, ferromagnetic fcc Ni and α-Ga.", "Our list of phases has no other structure of this formula, so none was compared."], "values": {"formation_energy_eV_per_atom": -0.407, "energy_above_hull_meV_per_atom": 104, "cohesive_energy_eV_per_atom": 3.45, "band_gap_eV": 0.0, "states_at_fermi_level_per_eV_per_atom": 0.51, "unenhanced_sommerfeld_coefficient_mJ_per_K2_per_mol_of_atoms": 1.2, "density_g_per_cm3": 6.44, "volume_Å3_per_atom": 20.89, "magnetic_order": "none", "dimensions_of_bonding": 3, "is_polar": false, "nearest_neighbours_Å": {"Ni–Ga": 2.45, "Ba–Ga": 3.32}, "neighbours": {"Ba": "12 Ga (2 at 3.32, 4 at 3.42 and 6 at 3.44 Å) and 4 Ni (2 at 3.40 and 2 at 3.50 Å)", "Ni": "5 Ga (4 at 2.45 and 1 at 2.46 Å) and 4 Ba (2 at 3.40 and 2 at 3.50 Å)", "Ga1": "1 Ni at 2.46 Å, 4 Ga at 2.81 Å and 4 Ba (2 at 3.32 and 2 at 3.44 Å)", "Ga2": "2 Ni at 2.45 Å (112° apart), 5 Ga (1 at 2.75, 2 at 2.81 and 2 at 3.18 Å) and 4 Ba (2 at 3.42 and 2 at 3.44 Å)"}, "lowest_mixture_of_other_formulas": [{"formula": "BaGa2", "space_group": "P6/mmm", "share_of_atoms": 0.45, "formation_energy_eV_per_atom": -0.577, "structure_is_from": "the Materials Project"}, {"formula": "BaNi2Ga3", "space_group": "Cmcm", "share_of_atoms": 0.3, "formation_energy_eV_per_atom": -0.483, "structure_is_by_analogy": true}, {"formula": "Ni2Ga3", "space_group": "P-3m1", "share_of_atoms": 0.25, "formation_energy_eV_per_atom": -0.426, "structure_is_from": "the Materials Project"}], "energy_above_that_mixture_meV_per_atom": 104}, "structure": {"cell": {"a": 6.375, "b": 10.318, "c": 6.351}, "sites": [["Ba", "4c", 0, 0.2356, 0.25], ["Ni", "4c", 0, 0.6217, 0.25], ["Ga", "4c", 0, 0.8599, 0.25], ["Ga", "8e", 0.2842, 0, 0]], "relaxed_in": "r²SCAN", "before_relaxation": {"source": "a guess, made by putting other elements into a structure that a learned potential had relaxed, and scaling its cell", "space_group": "Cmcm", "cell": {"a": 6.44, "b": 10.252, "c": 6.303}, "sites": [["Ba", "4c", 0, 0.25, 0.25], ["Ni", "4c", 0, 0.6153, 0.25], ["Ga", "4c", 0, 0.8577, 0.25], ["Ga", "8e", 0.2551, 0, 0]]}}, "notes_on_the_results": {"notes": ["No lower state came from starting with parallel or opposed spins."]}, "run_times": {"relaxation_and_ground_state": ["The learned potential PET-OMat, first guess at the structure, which DFT may not use (10 atoms): 7 s on 4 vCPUs (AMD EPYC).", "r²SCAN single point, 9 runs (10 atoms): from 11 s (48 k-points, spin-polarised) to 28 s (180 k-points, spin-polarised, light settings) on 4 vCPUs (AMD EPYC), summing to 2.6 min.", "r²SCAN single point, 4 runs (20 atoms, spin-polarised, light settings): from 10 s (90 k-points) to 26 s (96 k-points) on 16 vCPUs (AMD EPYC), summing to 66 s.", "r²SCAN relaxation (10 atoms, 180 k-points, 6 steps): 13 s on 16 vCPUs (AMD EPYC).", "r²SCAN single point with band energies (10 atoms, 240 k-points, bands at 179 k-points): 15 s on 16 vCPUs (AMD EPYC).", "Together these used 36 vCPU-minutes."]}}